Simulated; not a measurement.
{"formula": "Tl3Bi3ZrSe8", "space_group": "R-3m", "property": "electric field gradients and quadrupole couplings", "method": {"name": "r²SCAN+rVV10", "program": "dft", "known_error": "In our tests on 74 crystals, 83 quadrupole couplings of various elements lay typically 10% from the measured ones, and within 25% four times in five, though small ones can be far off."}, "notes": ["The gradients are for atoms at rest. Vzz is the tensor's principal value of largest size. A coupling is the size of eQVzz/h, for the isotope's tabulated quadrupole moment Q (Stone, IAEA, INDC(NDS)-0833, 2021, and for Bi arXiv:2503.19488). A site's number counts its element's sites in the structure's order. The gradients are calculated with harder PAW data than usual, which can change the gradients at elements other than Bi by about a tenth.", "Spin–orbit coupling is left out, which can move the gradients at and beside Tl and Bi. In our tests it moved some heavy elements' by next to nothing, and Bi's in Bi₂Se₃ by over half.", "The remaining notes are on the crystal's structure and ground state.", "The ground state's two gaps alone don't show whether spin–orbit coupling has inverted the bands.", "Without spin–orbit coupling, the gap in r²SCAN+rVV10 of a compound of Pb, Bi or Po can be far wider than the real one, as it is in PbTe and Bi₂Te₃.", "With spin–orbit coupling a gap in r²SCAN+rVV10 is usually too narrow, unless the bands are inverted, so it needn't be nearer the real one than the gap without."], "values": {"sites": {"Tl": {"Vzz_1e21_V_per_m2": -7.69, "asymmetry": 0.41}, "Bi": {"Vzz_1e21_V_per_m2": 6.44, "asymmetry": 0.56, "Vzz_axis": "at right angles to c", "isotope": "209Bi", "quadrupole_coupling_size_MHz": 65.7, "highest_NQR_line_MHz": 10.7}, "Zr": {"Vzz_1e21_V_per_m2": 0.67, "asymmetry": 0.0, "isotope": "91Zr", "quadrupole_coupling_size_MHz": 2.85, "highest_NQR_line_MHz": 0.855}, "Se1": {"Vzz_1e21_V_per_m2": 1.93, "asymmetry": 0.0}, "Se2": {"Vzz_1e21_V_per_m2": -14.6, "asymmetry": 0.13}}}, "structure": {"cell": {"a": 8.294, "c": 22.918}, "sites": [["Tl", "9d", 0.5, 0, 0.5], ["Bi", "9e", 0.5, 0, 0], ["Zr", "3a", 0, 0, 0], ["Se", "6c", 0, 0, 0.2599], ["Se", "18h", 0.1561, 0.8439, 0.0686]], "relaxed_in": "r²SCAN+rVV10", "starting_structure": "a calculated one from the Alexandria database"}, "ground_state": {"method": "r²SCAN+rVV10", "program": "dft", "energy_above_hull_meV_per_atom": 17, "magnetic_order": "none"}, "notes_on_the_results": {"notes": ["By Löwdin's projections, Bi's p orbital along the axis of Vzz holds 0.74 electrons, and the two across it 0.77 each on average. These counts move charge from anions to cations, so they compare only between sites with like neighbours, and to about 0.03 electron. In our tests an imbalance of under 0.2 electron followed the gradient poorly."]}, "run_times": {"this_property": ["r²SCAN+rVV10 single point with electric field gradients (15 atoms, 108 k-points, 800 eV cutoff): 5.2 min on 4 vCPUs (Intel Xeon).", "r²SCAN+rVV10 single point (15 atoms, 108 k-points): 94 s on 4 vCPUs (Intel Xeon).", "Together these used 27 vCPU-minutes."]}}